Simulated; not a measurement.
{"formula": "Rb2PaI5Cl", "space_group": "I4mm", "property": "band gap", "method": {"name": "HSE06, without phonons or spin–orbit coupling", "program": "dft", "known_error": "We have no test on such magnets, and in our tests on four magnetic dioxides of actinides HSE06 missed the measured gap by 0.3 eV on average."}, "notes": ["Whether the gap is direct is judged in the zone of the magnetic cell, which is twice as large as the crystal's primitive cell and folds its bands.", "Spin–orbit coupling, which is left out, splits a partly filled f shell, and may change this gap markedly.", "The remaining notes are on the crystal's structure and ground state.", "Few compounds of Pa have been made, so a missing competing phase is likelier than usual.", "A partly filled 5f shell has several states in r²SCAN, and a calculation can end in one that is up to 0.1 eV per atom above the lowest, with another gap and another ranking of the magnetic orders.", "r²SCAN puts the filled 5f levels of protactinium too high and the empty ones too low, so the real gap may be much wider than r²SCAN's, as it was by 1.5 to 2 eV in our tests of three dioxides.", "r²SCAN+rVV10 can choose the wrong magnetic order, or give one to a crystal that really has none."], "caution": "The crystal's structure or ground state is in some doubt; see the notes after the results.", "values": {"band_gap_eV": 3.24, "gap_type": "direct", "least_direct_gap_eV": 3.24, "band_gap_with_spin_orbit_eV": null}, "structure": {"cell": {"a": 8.4, "c": 11.061}, "sites": [["Rb", "4b", 0, 0.5, 0], ["Pa", "2a", 0, 0, 0.243], ["I", "2a", 0, 0, 0.5135], ["I", "8c", 0.2552, 0.2552, 0.2534], ["Cl", "2a", 0, 0, 0.0084]], "relaxed_in": "r²SCAN+rVV10", "starting_structure": "a calculated one from the Alexandria database"}, "ground_state": {"method": "r²SCAN+rVV10", "program": "dft", "energy_above_hull_meV_per_atom": 29, "band_gap_eV": 1.17, "band_gap_with_spin_orbit_eV": 0.96, "magnetic_order": "antiferromagnetic"}, "notes_on_the_results": {"notes": ["HSE06 with spin–orbit coupling isn't set up here for magnets. The change that the coupling makes in r²SCAN+rVV10 would leave a gap of 3.02 eV, but what it does to this partly filled shell there needn't hold in HSE06.", "The remaining notes are on the crystal's structure and ground state.", "The ground state's moments on protactinium are the spins alone, without the orbital moments that spin–orbit coupling brings. The real moments on protactinium, and their order, may be quite different, or they may vanish.", "The spins lie 8.1 Å or more apart and hardly couple, so they would be paramagnetic at all but the lowest temperatures."]}, "run_times": {"this_property": ["HSE06 single point with band energies, 2 runs (18 atoms, 8 k-points, bands at 4 k-points, spin-polarised): 5.8 to 6.2 min each on 32 vCPUs (Intel Xeon).", "PBEsol+U single point, 2 runs (18 atoms, 4 k-points, spin-polarised): 15 to 18 s each on 4 vCPUs (Intel Xeon).", "PBEsol+U search for the lowest filling of the orbitals (18 atoms, 4 k-points, spin-polarised, light settings): 14 s on 4 vCPUs (Intel Xeon).", "Together these used 6.4 vCPU-hours."]}}